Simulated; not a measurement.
{"formula": "W2AlSi", "space_group": "P4mm", "property": "Bader charges", "method": {"name": "r²SCAN, with Bader's analysis of the density", "program": "our DFT code", "known_error": "In our tests on over 100 crystals, our DFT code's and VASP's mean charges of an element differed by 0.01 e in the median, and by about 0.3 e at most, in perchlorates, where our DFT code's match a calculation with all the electrons."}, "notes": ["Sites are numbered by element in the order of the structure's list, and are given only where an element's atoms differ by 0.05 e or more.", "A Bader charge is not an oxidation state: in a salt it's usually smaller, and in an alloy it also counts how the atoms share the space.", "Our own script averages the atoms' charges, and gives any maximum of the density on a bond between two like atoms of a non-metal or metalloid to those atoms.", "Electrons between the atoms, as in an electride, count as an atom's unless the density has a maximum there.", "The values leave out spin–orbit coupling."], "values": {"mean_charges_e": {"W": -0.61, "Al": 1.86, "Si": -0.65}, "charges_of_unlike_sites_e": {"W1": -0.3, "W2": -0.91}, "mean_basin_volumes_Å3": {"W": 18.4, "Al": 5.8, "Si": 15.6}}, "structure": {"cell": {"a": 3.201, "c": 5.682}, "sites": [["W", "1a", 0, 0, 0], ["W", "1b", 0.5, 0.5, 0.2673], ["Al", "1a", 0, 0, 0.5184], ["Si", "1b", 0.5, 0.5, 0.7641]], "relaxed_in": "r²SCAN", "starting_structure": "a calculated one from the Alexandria database"}, "ground_state": {"method": "r²SCAN", "program": "our DFT code", "energy_above_hull_meV_per_atom": 37, "magnetic_order": "none"}, "run_times": {"this_property": ["Our DFT code, r²SCAN single point with Bader charges (4 atoms, 3,584 k-points): 28 s on 4 vCPUs (AMD EPYC)."]}}